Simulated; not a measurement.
{"formula": "RbLi2Be2H7", "space_group": "Pnma", "property": "electric field gradients and quadrupole couplings", "method": {"name": "r²SCAN", "program": "dft", "known_error": "In our tests on 74 crystals, 83 quadrupole couplings of various elements lay typically 10% from the measured ones, and within 25% four times in five, though small ones can be far off."}, "notes": ["The gradients are for atoms at rest. Vzz is the tensor's principal value of largest size. A coupling is the size of eQVzz/h, for the isotope's tabulated quadrupole moment Q (Stone, IAEA, INDC(NDS)-0833, 2021). A site's number counts its element's sites in the structure's order.", "Our tests had no ²H.", "The remaining notes are on the crystal's structure and ground state.", "The gap in r²SCAN is typically 20 to 30% too narrow, by our tests."], "structure": {"cell": {"a": 9.5, "b": 12.078, "c": 4.676}, "sites": [["Rb", "4c", 0.1291, 0.25, 0.2245], ["Li", "8d", 0.1309, 0.5093, 0.6893], ["Be", "8d", 0.1201, 0.6336, 0.2429], ["H", "4c", 0.3535, 0.25, 0.8186], ["H", "8d", 0.006, 0.1018, 0.6147], ["H", "8d", 0.1169, 0.6217, 0.9427], ["H", "8d", 0.2326, 0.5754, 0.3816]], "relaxed_in": "r²SCAN", "starting_structure": "a guess, made by putting other elements into another crystal's structure, and relaxing or resizing it with learned potentials"}, "values": {"sites": {"Rb": {"Vzz_1e21_V_per_m2": -3.21, "asymmetry": 0.25, "isotope": "87Rb", "quadrupole_coupling_size_MHz": 10.4, "highest_NQR_line_MHz": 5.24}, "Li": {"Vzz_1e21_V_per_m2": 0.06, "asymmetry": 0.66, "Vzz_axis": "at 56° to the line to its nearest atom, an H", "isotope": "7Li", "quadrupole_coupling_size_MHz": 0.058, "highest_NQR_line_MHz": 0.031}, "Be": {"Vzz_1e21_V_per_m2": 0.38, "asymmetry": 0.55, "isotope": "9Be", "quadrupole_coupling_size_MHz": 0.485, "highest_NQR_line_MHz": 0.254}, "H1": {"Vzz_1e21_V_per_m2": 1.46, "asymmetry": 0.17, "isotope": "2H", "quadrupole_coupling_size_MHz": 0.101, "highest_NQR_line_MHz": 0.08}, "H2": {"Vzz_1e21_V_per_m2": 0.97, "asymmetry": 0.16, "isotope": "2H", "quadrupole_coupling_size_MHz": 0.067, "highest_NQR_line_MHz": 0.053}, "H3": {"Vzz_1e21_V_per_m2": 1.06, "asymmetry": 0.12, "isotope": "2H", "quadrupole_coupling_size_MHz": 0.073, "highest_NQR_line_MHz": 0.057}, "H4": {"Vzz_1e21_V_per_m2": 0.81, "asymmetry": 0.33, "isotope": "2H", "quadrupole_coupling_size_MHz": 0.056, "highest_NQR_line_MHz": 0.047}}}, "ground_state": {"method": "r²SCAN", "program": "dft", "energy_above_hull_meV_per_atom": 0, "magnetic_order": "none"}, "notes_on_the_results": {"notes": ["The remaining notes are on the crystal's structure and ground state.", "The crystal's relaxation began in space group Pc with 48 atoms in the primitive cell, and ended within 0.03 Å of the higher symmetry of space group Pnma."]}, "run_times": {"this_property": ["r²SCAN single point with electric field gradients (48 atoms, 72 k-points): 12 s on 16 vCPUs (Intel Xeon)."]}}